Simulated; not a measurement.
{"formula": "BaCaTe4", "space_group": "P4/nbm", "property": "point defect", "of": {"defect": "Ba vacancy"}, "method": {"name": "r²SCAN+rVV10 supercell at one k-point, searched from several starting structures in PBEsol, corrected for its size, and set against HSE06's band edges", "program": "VASP 6.6.1, with our DFT code for the band edges and the permittivity, and pydefect 0.10.1 for the correction", "known_error": "This sort of defect wasn't checked systematically, but donors' levels deeper than 0.1 eV were 0.4 eV from measured ones on average, and anion vacancies' 0.6 eV; formation energies were 0.5 eV off for Schottky and Frenkel pairs, nearly all in halides, and a like calculation of neutral oxygen vacancies was 0.8 eV off."}, "notes": ["Charges from +2 to −2 were calculated, in a supercell of 48 atoms whose images lie 13.0 Å apart. There, at one mean-value k-point, away from Γ, VASP relaxed ten defect structures with PBEsol, and then, with r²SCAN+rVV10, the best at each charge that the defect held. A relaxation stops, often at its first step in the second functional, once it is predicted to gain under 4 meV more in the first or 8 meV in the second, and that gain is counted. One that runs out of steps may have up to 50 meV left. The size correction (after Kumagai and Oba) uses a static permittivity of 10.6 to 14.0 by axis.", "Two or more of the vacancy's holes can bond the anions around it in many ways, and the search began from few of those. In our tests on cations' vacancies a wider one lowered some states by over 1 eV, and changed the stable charges of 25 of 38, mostly by adding a positive one low in the gap. So at the charges that hold that many holes the energy may be too high, and a stable charge or a level may be missing or wrong. Whether a charge more positive than −1 is stable isn't known, since that turns on an energy that this method can't give."], "caution": "Some of these results are doubtful; see the notes after them.", "values": {"host_band_gap_eV": 0.85, "stable_charges": [-1, -2], "further_charges_may_be_stable": true, "transition_levels": [{"charges": "-1/-2", "above_valence_band_eV": null, "below_conduction_band_eV": null}], "formation_energy_with_fermi_level_at_valence_band_top_eV": {"-1": null, "-2": 0.71}, "formation_energy_with_fermi_level_in_mid_gap_eV": -0.14, "growth_for_these_energies": {"favours_the_defect": "most", "chemical_potentials_from_elements_at_0_K_eV": {"Ba": -4.34}, "in_equilibrium_with": ["the phases into which the crystal would decompose, in its place", "elemental Te", "solid BaTe₃ from the Materials Project"]}, "opposite_growth": {"chemical_potentials_from_elements_at_0_K_eV": {"Ba": -4.22}, "in_equilibrium_with": ["the phases into which the crystal would decompose, in its place", "solid BaTe₃ from the Materials Project", "solid BaTe₂ from the Materials Project"], "adds_to_formation_energy_eV": 0.12}}, "structure": {"origin_choice": 2, "cell": {"a": 7.005, "c": 8.461}, "sites": [["Ba", "2a", 0.25, 0.25, 0], ["Ca", "2b", 0.25, 0.25, 0.5], ["Te", "8m", 0.1091, 0.8909, 0.2734]], "relaxed_in": "r²SCAN+rVV10", "starting_structure": "a calculated one from the Alexandria database"}, "ground_state": {"method": "r²SCAN+rVV10", "program": "our DFT code", "energy_above_hull_meV_per_atom": 34, "magnetic_order": "none"}, "notes_on_the_results": {"notes": ["Aligned by the mean electrostatic potential, HSE06's valence-band top lies 0.20 eV below r²SCAN+rVV10's, and its conduction-band bottom 0.20 eV above r²SCAN+rVV10's, whose gap is 0.46 eV with the supercell's settings. These values leave out spin–orbit coupling, which narrows the ground state's gap by 0.05 eV. Unless it is said below, a deep level stays put while those edges move, so its depth changes by that edge's shift.", "The level (−1/−2) isn't settled: at a charge of −1, its hole might trap itself in so polar a crystal, and no distortion that would trap it was calculated. It isn't known whether the defect can turn positive.", "At a charge of −2, its 8 nearest Te (at first 3.56 Å away) move by under 0.05 Å on average, and its 2 nearest Ca (at first 4.23 Å away) move about 0.05 Å inwards.", "These energies put the crystal 34 meV per atom above its competing phases of other formulas, so it is taken as level with them, which narrows the chemical potentials' range or fixes them.", "These further numbers aren't settled. With a calculated band mass of 0.36 free-electron masses, a hydrogen-like model would bind the hole at a charge of −1 by roughly 0.12 eV.", "These numbers aren't settled, and are only for information. With the Fermi level at the valence-band top, the formation energy came out at 2.64 eV at a charge of +2, 0.56 eV or less at 0 and 0.59 eV or less at −1. A bound isn't a run's energy, but that of the next charge with a weakly bound carrier added.", "With the Fermi level less than 0.50 eV below the conduction-band bottom its energy is below zero, so it would form until it had pushed the Fermi level back.", "The remaining notes are on the crystal's structure and ground state.", "In r²SCAN+rVV10, a gap as narrow as this crystal's is often half the real one, or less."]}, "run_times": {"this_property": ["Our DFT code, r²SCAN single point, 2 runs (12 atoms): 8 s (36 k-points) and 15 s (96 k-points) on 4 vCPUs.", "Our DFT code, r²SCAN single point with band energies, 3 runs (12 atoms): from 11 s (54 k-points, bands at 4 k-points) to 2.0 min (64 k-points, bands at 39 k-points) on 4 vCPUs, summing to 2.4 min.", "Our DFT code, HSE06 single point with band energies (12 atoms, 32 k-points, bands at 1 k-point): 91 s on 16 vCPUs (Intel Xeon 6975P-C).", "Our DFT code, r²SCAN DFPT Γ-point phonons, permittivity and Born charges with their ground state (12 atoms, 64 k-points, further k-points of its own for the field's response): 81 s on 16 vCPUs (AMD EPYC).", "pydefect, finite-size charge corrections, 10 runs: 2 to 4 s each on 4 vCPUs, summing to 24 s.", "Its runs, timed or not, include those on the perfect crystal, and any on an element, but not those behind its hull of competing phases."]}}